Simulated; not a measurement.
{"formula": "HfTiN2", "space_group": "P4/mmm", "property": "surface energy and work function", "of": {"face": "(1 1 0)", "termination": "HfTiN2, with HfTiN2 at 2.20 Å beneath it as cut"}, "method": {"name": "r²SCAN on a slab", "program": "dft", "known_error": "In our r²SCAN tests, work functions were 0.2 eV too low on average and up to 0.7 (37 faces of 16 crystals), and five elements' mean surface energies within 21% of measurement; compounds' are untested."}, "notes": ["The surface stress is rough: in our test on one face of a metal, it went from 0.8 to 1.9 N/m with the mesh and the thickness.", "The slab is bare and stoichiometric. A learned potential (PET-OMat) chose its cut and starting positions, from which r²SCAN relaxed it. A reconstruction may have been missed, and no other thickness was tried.", "The values leave out spin–orbit coupling."], "caution": "Some of these results are doubtful; see the notes after them.", "values": {"surface_energy_J_per_m2": 1.56, "work_function_eV": 2.29, "tensile_surface_stress_averaged_over_directions_N_per_m": 3.6, "outer_atoms_move_out_from_slab_middle_A": {"Hf": -0.06, "Ti": -0.21, "N": 0.03}}, "structure": {"cell": {"a": 3.116, "c": 4.395}, "sites": [["Hf", "1a", 0, 0, 0], ["Ti", "1d", 0.5, 0.5, 0.5], ["N", "1b", 0, 0, 0.5], ["N", "1c", 0.5, 0.5, 0]], "relaxed_in": "r²SCAN", "starting_structure": "an ordered model of a disordered alloy, made by putting other elements into a structure from the Materials Project or the Crystallography Open Database and relaxing it with the learned potential PET-OMat", "slab": {"atoms": 28, "thickness_A": 15.4, "surface_cell": {"a": 4.39, "b": 4.41, "gamma": 90.0}}}, "ground_state": {"method": "r²SCAN", "program": "dft", "energy_above_hull_meV_per_atom": 46, "magnetic_order": "none"}, "notes_on_the_results": {"notes": ["The final run, on a finer mesh than the relaxation's, leaves forces of up to 0.12 eV/Å, so the moves are rough.", "The cut breaks 20.7 Hf–Ti (3.11 Å), 10.3 Hf–Hf (3.12 Å), 10.3 Hf–N (2.20 Å), 10.3 Ti–N (2.20 Å) and 10.3 Ti–Ti (3.12 Å) bonds per nm², for the two new faces together.", "The remaining notes are on the crystal's structure and ground state.", "Another structure of this formula, one from Alexandria in space group I4_1/amd, lies 6 meV per atom below the crystal."]}, "run_times": {"this_property": ["The learned potential PET-OMat, first guess at the structure, which DFT may not use (4 atoms): 10 s on 4 vCPUs (AMD EPYC).", "The learned potential PET-OMat, screening and relaxations of candidate slabs, 3 runs (at most 112 atoms): from 29 s (1 face) to 68 s (12 faces) on 16 vCPUs, summing to 2.2 min.", "r²SCAN relaxation in a fixed cell, 3 runs (cell with vacuum): from 10 s (16 atoms, 144 k-points, 5 steps) to 49 s (40 atoms, 54 k-points, 6 steps) on 16 vCPUs (AMD EPYC), summing to 79 s.", "r²SCAN single point, 3 runs: from 11 s (8 atoms, 2,457 k-points) to 40 s (40 atoms, 117 k-points, cell with vacuum) on 16 vCPUs (AMD EPYC), summing to 78 s.", "r²SCAN single point, 3 runs: from 14 s (4 atoms, 4,860 k-points) to 45 s (16 atoms, 324 k-points, cell with vacuum) on 4 vCPUs (AMD EPYC), summing to 90 s.", "Together these used 84 vCPU-minutes.", "These runs were for 3 cuts of its faces together."]}}